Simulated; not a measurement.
{"formula": "LuMg2", "space_group": "P6_3/mmc", "property": "plasma frequency and Fermi velocity", "method": {"name": "r²SCAN", "program": "The DFT code and BoltzTraP2 26.3.1", "known_error": "In our tests on 28 metals, its plasma frequencies missed the measured ones by 13% in the median and were mostly too high, most of all in the magnets Fe and FeSn, at 1.7 and 2.6 times the measured."}, "notes": ["BoltzTraP2 interpolated the bands from 416 irreducible k-points. The sums over the Fermi surface are at 300 K, without spin–orbit coupling. The plasma frequency is Drude's, unscreened. All electrons are taken to have one mean free path λ, which isn't calculated. Correlations that make electrons heavier are left out."], "structure": {"cell": {"a": 5.947, "c": 9.685}, "sites": [["Lu", "4f", "1/3", "2/3", 0.0628], ["Mg", "2a", 0, 0, 0], ["Mg", "6h", 0.829, 0.658, 0.25]], "relaxed_in": "r²SCAN", "starting_structure": "a calculated one from the Open Quantum Materials Database"}, "values": {"plasma_frequency_eV": 3.85, "rms_fermi_velocity_1e5_m_per_s": 4.25, "resistivity_times_mean_free_path_1e-16_ohm_m2": 14.9, "lowest_plasma_frequency_eV": 3.82, "highest_plasma_frequency_eV": 3.92, "resistivity_times_mean_free_path_along_best_axis_1e-16_ohm_m2": 14.9, "resistivity_times_mean_free_path_along_worst_axis_1e-16_ohm_m2": 15.0}, "ground_state": {"method": "r²SCAN", "program": "dft", "energy_above_hull_meV_per_atom": 0, "magnetic_order": "none"}, "notes_on_the_results": {"notes": ["The plasma frequency is 3.82 eV in the ab plane and 3.92 along c, with a root mean square of 3.85. On their own k-mesh, these sums have 0.78 states per eV and atom at the Fermi level.", "The resistivity times λ is 14.9 × 10⁻¹⁶ Ω m² in the ab plane and 15.0 along c, with a harmonic mean of 14.9."]}, "run_times": {"this_property": ["r²SCAN single point with band energies (12 atoms, 196 k-points, bands at 30 k-points): 19 s on 4 vCPUs (AMD EPYC).", "r²SCAN single point with band energies, 6 runs (12 atoms, 196 k-points): from 11 s (bands at 64 k-points) to 25 s (bands at 320 k-points) on 16 vCPUs (AMD EPYC), summing to 2.0 min.", "BoltzTraP2, band interpolation and Boltzmann transport, 4 runs (12 atoms, 11 bands): from 4 s (30 irreducible k-points) to 7 s (416 irreducible k-points) on 4 vCPUs (AMD EPYC), summing to 20 s.", "Together these used 34 vCPU-minutes."]}}